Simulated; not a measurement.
{"formula": "KSc(SeO4)2", "space_group": "C2/m", "property": "band gap", "method": {"name": "HSE06, without phonons or spin–orbit coupling, but for the values that name the coupling", "program": "dft", "known_error": "In our tests on crystals other than halides to which it gave 4 to 6 eV, HSE06 missed 14 measured band gaps by 0.4 eV on average, nearly always too narrow, and 28 edges of absorption by as much, either way."}, "notes": ["Coordinates of k are in the reciprocal axes of the conventional cell."], "caution": "The crystal's structure or ground state is in some doubt; see the notes after the results.", "values": {"band_gap_eV": 5.79, "gap_type": "direct", "valence_top_at": "zone-boundary point k = (1, 0, 0)", "conduction_bottom_at": "zone-boundary point k = (1, 0, 0)", "least_direct_gap_eV": 5.79, "band_gap_with_spin_orbit_eV": 5.79}, "structure": {"cell": {"a": 8.646, "b": 5.564, "c": 8.006, "beta": 94.36}, "sites": [["K", "2a", 0, 0, 0], ["Sc", "2c", 0, 0, 0.5], ["Se", "4i", 0.3714, 0, 0.7123], ["O", "4i", 0.2362, 0, 0.5562], ["O", "4i", 0.308, 0, 0.8965], ["O", "8j", 0.019, 0.2598, 0.3107]], "relaxed_in": "r²SCAN", "starting_structure": "a calculated one, made by putting other elements into a structure from the Materials Project or the Crystallography Open Database and relaxing it with the learned potential PET-OMat"}, "ground_state": {"method": "r²SCAN", "program": "dft", "energy_above_hull_meV_per_atom": 0, "band_gap_eV": 4.35, "magnetic_order": "none"}, "notes_on_the_results": {"notes": ["The conduction bands are as low at the zone-boundary point k = (1, 0, −0.5), to within 0.01 eV.", "Spin–orbit coupling doesn't change the gap in r²SCAN on this structure, and so is taken not to change HSE06's.", "The remaining notes are on the crystal's structure and ground state.", "Learned potentials relaxed some other structures of this formula and put them higher, and DFT didn't calculate them, so one may still be lower."]}, "run_times": {"this_property": ["HSE06 single point with band energies (12 atoms, 30 k-points, bands at 7 k-points): 24 s on 16 vCPUs (AMD EPYC).", "r²SCAN+SOC single point with band energies (12 atoms, 48 k-points, with a search for the band edges over many further k-points): 5 s on 16 vCPUs (AMD EPYC).", "Together these used 7.7 vCPU-minutes.", "Of these, the runs added for a study of the band edges with spin–orbit coupling (methods run: r²SCAN+SOC) used 80 vCPU-seconds.", "A calculation may also rest on runs that weren't added for it."]}}